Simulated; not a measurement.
{"formula": "CsKTeO3", "space_group": "P-3m1", "property": "spin–orbit splittings at the band edges", "method": {"name": "r²SCAN with spin–orbit coupling", "program": "dft", "known_error": "In our tests on 11 semiconductors with no atom heavier than tellurium, r²SCAN's split-off energies were typically 5% under the measured ones (in Carrier and Wei, arXiv:cond-mat/0403409), while its gaps are usually too narrow, and its spin splittings have had only one test against measurement (Sakano et al., arXiv:1205.3005)."}, "notes": ["The bands, and so the gap, were made self-consistent with spin–orbit coupling, with no atom moved.", "The crystal has an inversion, which with time reversal keeps every level twofold, so no band's spins are split.", "The remaining notes are on the crystal's structure and ground state.", "The gap in r²SCAN is typically 20 to 30% too narrow, by our tests."], "structure": {"cell": {"a": 6.436, "c": 7.566}, "sites": [["Cs", "2d", "1/3", "2/3", 0.1382], ["K", "1a", 0, 0, 0], ["K", "1b", 0, 0, 0.5], ["Te", "2d", "1/3", "2/3", 0.6518], ["O", "6i", 0.1843, 0.8157, 0.7624]], "relaxed_in": "r²SCAN", "starting_structure": "a calculated one, made by putting other elements into a structure from the Materials Project or the Crystallography Open Database and relaxing it with the learned potential PET-OMat"}, "values": {"r²SCAN_gap_without_the_coupling_eV": 3.85, "r²SCAN_gap_with_the_coupling_eV": 3.85, "valence_top_at": "L", "conduction_bottom_at": "K", "valence_spin_splitting_meV": 0, "valence_spin_splitting_coefficient_α_eV_Å": 0, "conduction_spin_splitting_meV": 0, "conduction_spin_splitting_coefficient_α_eV_Å": 0}, "ground_state": {"method": "r²SCAN", "program": "dft", "energy_above_hull_meV_per_atom": 0, "magnetic_order": "none"}, "notes_on_the_results": {"notes": ["Without the coupling, neither edge is a threefold level that lies clear of the other bands, so no split-off energy is given."]}, "run_times": {"this_property": ["r²SCAN+SOC single point with band energies (12 atoms, 36 k-points, with a search for the band edges over many further k-points): 9 s on 16 vCPUs (AMD EPYC)."]}}